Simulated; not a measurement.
{"formula": "Ba5Al6", "space_group": "P-6m2", "property": "relaxed structure and formation energy", "method": {"name": "r²SCAN", "program": "dft", "known_error": "On alloys and other crystals with few anions or none in our tests, it missed measured formation enthalpies by 0.05 eV per atom and volumes by 1.5% on average. Its competing phases and elements may have used any of our builds. Put on one zero, their energies agreed within 0.13 meV per atom in nine of ten, but about one magnetic run in fifty ended in another state."}, "notes": ["A learned potential took the relaxation's first steps, and DFT finished it. No distortion of lower symmetry was looked for, except any that an order of spins or orbitals brings, so the crystal may be unstable against one.", "The hull is built from a list of measured and predicted phases of these elements, in the same method. Most of those were relaxed by a learned potential and then loosely by DFT, which in a few left the potential's cell as it was.", "The states at the Fermi level are averaged over about 0.1 eV.", "A label such as Ba1 counts that element's sites, in the structure's order.", "The formation energy is relative to bcc Ba and fcc Al."], "caution": "Some of these results are doubtful; see the notes after them.", "values": {"formation_energy_eV_per_atom": -0.266, "energy_above_hull_meV_per_atom": 20, "cohesive_energy_eV_per_atom": 3.15, "band_gap_eV": 0.0, "states_at_fermi_level_per_eV_per_atom": 0.51, "unenhanced_sommerfeld_coefficient_mJ_per_K2_per_mol_of_atoms": 1.21, "density_g_per_cm3": 3.92, "volume_Å3_per_atom": 32.68, "magnetic_order": "ferromagnetic", "kind_of_order_is_decided_in_this_method": false, "net_moment_μB_per_formula_unit": 0.89, "dimensions_of_bonding": 3, "is_polar": false, "nearest_neighbours_Å": {"Al–Al": 2.71, "Ba–Al": 3.49}, "neighbours": {"Ba1": "5 Al (3 at 3.49 and 2 at 3.69 Å) and 6 Ba at 4.20 Å", "Ba2": "10 Al (3 at 3.49, 6 at 3.59 and 1 at 3.75 Å) and 4 Ba (3 at 3.77 and 1 at 3.84 Å)", "Ba3": "9 Al (3 at 3.73, 3 at 3.75 and 3 at 4.20 Å) and 7 Ba (3 at 3.77, 3 at 4.20 and 1 at 4.65 Å)", "Al1": "11 Ba (3 at 3.49, 2 at 3.75 and 6 at 4.20 Å)", "Al2": "3 Al at 2.71 Å and 7 Ba (3 at 3.49, 1 at 3.69 and 3 at 3.75 Å)", "Al3": "6 Al (2 at 2.71, 2 at 2.84 and 2 at 3.21 Å) and 6 Ba (4 at 3.59 and 2 at 3.73 Å) [distorted icosahedron]"}, "lowest_mixture_of_other_formulas": [{"formula": "Ba4Al5", "space_group": "P6_3/mmc", "share_of_atoms": 0.982, "formation_energy_eV_per_atom": -0.292, "structure_is_from": "the Materials Project"}, {"formula": "Ba", "share_of_atoms": 0.018}], "energy_above_that_mixture_meV_per_atom": 20}, "structure": {"cell": {"a": 6.05, "c": 11.338}, "sites": [["Ba", "1a", 0, 0, 0], ["Ba", "2h", "1/3", "2/3", 0.3306], ["Ba", "2i", "2/3", "1/3", 0.2049], ["Al", "1c", "1/3", "2/3", 0], ["Al", "2g", 0, 0, 0.3253], ["Al", "3k", 0.823, 0.177, 0.5]], "relaxed_in": "r²SCAN", "before_relaxation": {"source": "a calculated one from the Alexandria database", "space_group": "P-6m2", "cell": {"a": 6.083, "c": 11.254}, "sites": [["Ba", "1a", 0, 0, 0], ["Ba", "2h", "1/3", "2/3", 0.3302], ["Ba", "2i", "2/3", "1/3", 0.2023], ["Al", "1c", "1/3", "2/3", 0], ["Al", "2g", 0, 0, 0.3234], ["Al", "3k", 0.8218, 0.1782, 0.5]]}}, "notes_on_the_results": {"notes": ["Learned potentials relaxed some other structures of this formula and put them higher, and DFT didn't calculate them, so one may still be lower. The nearest is in space group P6_3/mcm, and is estimated to lie about 20 meV per atom higher.", "The relaxed crystal is itself among the listed phases, one from Alexandria.", "The magnetic order is undecided, since the lowest states are too close to rank with confidence. DFT often gives a metal weak moments that the real one lacks, so this one's may not be real."]}, "run_times": {"relaxation_and_ground_state": ["The learned potential PET-MAD, first guess at the structure, which DFT may not use (11 atoms): 16 s on 4 vCPUs (AMD EPYC).", "r²SCAN single point, 4 runs (11 atoms): from 9 s (108 k-points, light settings) to 24 s (144 k-points, spin-polarised, light settings) on 4 vCPUs (AMD EPYC), summing to 70 s.", "r²SCAN single point, 6 runs (spin-polarised): from 12 s to 29 s (both of those: 22 atoms, 72 k-points, light settings) on 16 vCPUs (AMD EPYC), summing to 2.0 min.", "r²SCAN relaxation (11 atoms, 144 k-points, spin-polarised, 4 steps): 16 s on 16 vCPUs (AMD EPYC).", "r²SCAN single point with band energies (11 atoms, 384 k-points, bands at 84 k-points, spin-polarised): 28 s on 16 vCPUs (AMD EPYC).", "Together these used 49 vCPU-minutes."]}}